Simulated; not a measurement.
{"formula": "GeTe", "space_group": "R3m", "property": "a dopant's or impurity's charge states, levels and formation energy", "of": {"defect": "Sc on Ge's site"}, "series": ["Guests on Ge's site in GeTe (R3m)", "Sc on Ge's site in different crystals"], "results": {"r²SCAN+rVV10": {"method": {"name": "r²SCAN+rVV10 supercell at one k-point, searched from several starting structures in PBEsol, corrected for its size, and set against HSE06's band edges, with the energies of the states that are stable or nearly so from a larger supercell of 100 atoms at four k-points", "program": "VASP 6.6.1 for the supercells and the alignment of the band edges, and our DFT code for the host's permittivities, gap in HSE06 and competing phases, with our own scripts for the search, the relaxations and the size correction", "known_error": "As it's run here, 16 levels of single donors were 0.12 eV from measured ones on average, or 39% of their mean depth. It gave no value for 4 more, which may be the harder ones. For impurities of all sorts it missed our pass mark in Ge, since it lacked over a fifth of the levels and it often mistook the change from one guest to another: 29 levels were 24% of the gap off on average, and mostly too high. The tests of the method as it's run here weren't blind: the calculation, and our rules for which values count, were refined after results on those cases had been seen, though nothing was fitted to them. With earlier builds and no larger supercell, a blind test missed our pass mark on 20 donors, whose depths were 0.15 eV from measured ones on average (75% of the mean depth). Formation energies were checked only for 8 interstitial 3d metals in Si, and were 0.43 eV (16%) from measured ones on average, and mostly too low.", "formation_energies": "They are VASP's, all lowered by 0.02 eV, which is our DFT code's difference from it on single points at a charge of +1, each with its own elements. That is because VASP's PAW files here are lighter."}, "values": {"host_band_gap_in_HSE06_eV": 0.72, "stable_charges": [1, 0], "further_charges_may_be_stable": true, "transition_levels": [{"charges": "+1/0", "rests_on": "a hydrogen-like model with r²SCAN's band mass", "above_valence_band_eV": 0.72, "below_conduction_band_eV": 0.0, "kind": "shallow donor"}], "formation_energy_with_fermi_level_at_valence_band_top_eV": {"+1": 0.74, "0": 1.46}, "formation_energy_with_fermi_level_in_mid_gap_eV": 1.1, "growth_for_these_energies": {"favours_the_defect": "most", "chemical_potentials_from_elements_at_0_K_eV": {"Sc": -3.62, "Ge": 0.0}, "in_equilibrium_with": ["elemental Ge", "solid ScGeTe₃ (structure from our own calculations)"]}}, "bader_charges": {"method": "Bader's partition of r²SCAN+rVV10's density in our DFT code, on VASP's structures and spins, in units of e. They are usually much smaller than formal charges.", "by_the_cell's_charge": {"+1": {"guest": 1.66, "atom_that_it_replaces": 0.39, "nearest_neighbours": [{"element": "Te", "count": 6, "mean_charge": -0.57, "in_the_perfect_crystal": -0.39}]}}}, "second_code": {"method": "Our DFT code repeated the stable states in r²SCAN+rVV10 as single points on VASP's structures and spins, with its own PAW files and its own energies of the elements. It then searched each for a lower electronic state, with the spin free and the atoms held. The structures, the band edges, any change in a larger supercell and any hydrogen-like estimate are taken from the first calculation, so those aren't checked.", "formation_energy_from_the_elements_in_mid_gap": {"VASP_eV": -2.49, "dft_eV": -2.51, "difference_as_percent": -0.7}, "search_by_charge": {"+1": "It found no state more than 0.05 eV lower."}}}, "HSE06": {"method": {"name": "HSE06 supercell at one k-point, with the atoms relaxed from where r²SCAN+rVV10 left them after a search in PBEsol, and corrected for its size, with r²SCAN+rVV10's changes of energy in a larger supercell of 100 atoms at four k-points", "program": "Our DFT code, after the semilocal runs in VASP 6.6.1, with our own scripts for the search, the relaxations and the size correction", "known_error": "As it's run here, 19 levels of single donors were 0.10 eV from measured ones on average, or 32% of their mean depth. It gave no value for 1 more, which may be the harder ones. For impurities of all sorts it missed our pass mark in Ge, since it lacked over a fifth of the levels and it often mistook the change from one guest to another: 30 levels were 24% of the gap off on average, and mostly too high. The tests of the method as it's run here weren't blind: the calculation, and our rules for which values count, were refined after results on those cases had been seen, though nothing was fitted to them. With an earlier build of VASP, no larger supercell and the atoms held, a blind test missed our pass mark on 20 donors, whose depths were 0.13 eV from measured ones on average (59% of the mean depth)."}, "values": {"host_band_gap_eV": 0.72, "stable_charges": [1, 0], "further_charges_may_be_stable": true, "transition_levels": [{"charges": "+1/0", "rests_on": "a hydrogen-like model with r²SCAN's band mass", "above_valence_band_eV": 0.72, "below_conduction_band_eV": 0.0, "kind": "shallow donor"}]}}, "DD-RSH-CAM": {"method": {"name": "DD-RSH-CAM supercell at one k-point, with the atoms relaxed from where r²SCAN+rVV10 left them after a search in PBEsol, and corrected for its size, with r²SCAN+rVV10's changes of energy in a larger supercell of 100 atoms at four k-points", "program": "Our DFT code, after the semilocal runs in VASP 6.6.1, with our own scripts for the search, the relaxations and the size correction", "known_error": "As it's run here, 20 levels of single donors were 0.15 eV from measured ones on average, or 50% of their mean depth, and mostly too deep. For impurities of all sorts it missed our pass mark in Ge, since it lacked over a fifth of the levels and it often mistook the change from one guest to another: 30 levels were 23% of the gap off on average, and mostly too high. The tests of the method as it's run here weren't blind: the calculation, and our rules for which values count, were refined after results on those cases had been seen, though nothing was fitted to them. With an earlier build of VASP, no larger supercell and the atoms held, a blind test missed our pass mark on 17 donors, whose depths were 0.19 eV from measured ones on average (79% of the mean depth)."}, "values": {"host_band_gap_eV": 0.54, "stable_charges": [1, 0], "further_charges_may_be_stable": true, "transition_levels": [{"charges": "+1/0", "rests_on": "a hydrogen-like model with r²SCAN's band mass", "above_valence_band_eV": 0.54, "below_conduction_band_eV": 0.0, "kind": "shallow donor"}]}}}, "agreement": "The functionals r²SCAN+rVV10, HSE06 and DD-RSH-CAM agree that this defect can turn positive (a donor level), and that it is stable at a charge of +1 and 0. A level counts here however deep it is, and needn't dope the crystal. Further charges may be stable in each. The one level that can be compared is (+1/0): r²SCAN+rVV10, HSE06 and DD-RSH-CAM make it shallow by the same hydrogen-like model, and differ by under 1% of the gap. These results aren't independent: the hybrids start from r²SCAN+rVV10's structures and spins, or from each other's, and try no other charge, and r²SCAN+rVV10 takes HSE06's band edges.", "formation_energy_from_the_elements_in_mid_gap": {"about": "The guest comes from its element at 0 K, and any atom that it replaces returns to its own, so no compound limits their chemical potentials. The Fermi level is in the middle of HSE06's gap, and each method has its own lowest charge there. The elements have r²SCAN's structures and magnetic orders in each method, but for weak moments and moves worth under 0.05 eV, and any change that r²SCAN found in a larger supercell is added in each. Unless it's noted otherwise, the r²SCAN and rev-vdW-DF2 values are VASP's, shifted by our DFT code's difference from it on single points in r²SCAN. The HSE06 value comes from the same code and supercells as its levels, with no dispersion forces. The rev-vdW-DF2 value comes from single points in VASP on r²SCAN's structures and spins, at each charge within 0.5 eV of the lowest in r²SCAN. HSE06's and rev-vdW-DF2's formation energies haven't been checked against measurements. HSE06's value rests on elemental Sc, and a hybrid is poorly suited to a metal with partly filled d bands.", "r²SCAN+rVV10": {"program": "VASP, shifted towards our DFT code", "charge": 1, "energy_eV": -2.51}, "HSE06": {"program": "our DFT code", "charge": 1, "energy_eV": -2.54, "by_charge_with_fermi_level_at_valence_band_top_eV": {"+1": -2.9}}, "rev-vdW-DF2": {"program": "VASP, shifted towards our DFT code", "charge": 1, "energy_eV": -1.98}, "agreement": {"on_the_sign": "they agree", "spread_eV": 0.56, "spread_as_percent_of_the_mean_size": 24}}, "explaining_quantities": {"about": "These are for the first supercell, and the charges that came out stable, except those whose energy is only an estimate. Each functional relaxes from the last one's structure, and stops once it's predicted to gain under 8 meV more (16 in r²SCAN, after its first step), so distances may be a few hundredths of an Å off its own minimum, or still the last one's. One k-point can split bonds that should be equal, by as much as 6% for a soft centre in a narrow gap, and so a splitting of that size doesn't show a real distortion. A guest's move off its site may be false too. Orbitals are Kohn–Sham ones at the supercell's one k-point, which misses the band edges, and count from that functional's own valence-band top with no correction for the cell's charge, so they aren't transition levels. The nearest atoms needn't all be bonded.", "host_band_edges_on_r²SCAN+rVV10's_structure_with_the_mean_potentials_aligned": {"r²SCAN+rVV10": {"valence_band_top_eV": 0.0, "conduction_band_bottom_eV": 0.52}, "HSE06": {"valence_band_top_eV": -0.11, "conduction_band_bottom_eV": 0.61}}, "host_static_permittivity_in_r²SCAN_principal_values": [39.2, 105.8, 105.8], "r²SCAN+rVV10": {"moments_and_shares": "within VASP's atomic spheres", "nearest_atoms_of_the_replaced_atom_Å": {"Te": [2.8, 2.86, 2.86, 3.17, 3.18, 3.23]}, "by_charge": {"+1": {"nearest_atoms_Å": {"Te": [2.95, 2.95, 2.97, 2.97, 2.98, 2.98]}, "guest_off_its_site_Å": 0.35, "largest_move_of_a_host_atom_Å": 0.17, "the_cell's_moment_μB": 0, "highest_filled_orbital": {"eV": -0.49, "percent_on_the_guest": 3}, "lowest_empty_orbital": {"eV": 0.8, "percent_on_the_guest": 11}}}}, "HSE06": {"moments_and_shares": "Hirshfeld's and Voronoi's, in our DFT code", "nearest_atoms_of_the_replaced_atom_Å": {"Te": [2.8, 2.86, 2.86, 3.18, 3.18, 3.23]}, "by_charge": {"+1": {"nearest_atoms_Å": {"Te": [2.92, 2.92, 2.94, 2.95, 2.97, 2.97]}, "guest_off_its_site_Å": 0.35, "largest_move_of_a_host_atom_Å": 0.17, "the_cell's_moment_μB": 0, "highest_filled_orbital": {"eV": -0.56, "percent_on_the_guest": 2}, "lowest_empty_orbital": {"eV": 1.07, "percent_on_the_guest": 4}}}}, "DD-RSH-CAM": {"moments_and_shares": "Hirshfeld's and Voronoi's, in our DFT code", "nearest_atoms_of_the_replaced_atom_Å": {"Te": [2.81, 2.87, 2.87, 3.17, 3.17, 3.22]}, "by_charge": {"+1": {"nearest_atoms_Å": {"Te": [2.92, 2.92, 2.94, 2.95, 2.97, 2.97]}, "guest_off_its_site_Å": 0.33, "largest_move_of_a_host_atom_Å": 0.17, "the_cell's_moment_μB": 0, "highest_filled_orbital": {"eV": -0.55, "percent_on_the_guest": 2}, "lowest_empty_orbital": {"eV": 0.87, "percent_on_the_guest": 4}}}}}, "structure": {"host": {"relaxed_in": "r²SCAN+rVV10", "relaxed_by": "our DFT code", "cell": {"a": 4.171, "c": 10.808}, "sites": [["Ge", "3a", 0, 0, 0], ["Te", "3a", 0, 0, 0.4678]], "starting_structure": "a calculated one from the Materials Project"}, "defect_in_r²SCAN+rVV10": {"supercell_vectors_Å": [[0.0, 0.0, -10.808], [10.428, 6.021, -3.603], [0.0, -12.042, -3.603]], "the_16_nearest_atoms_from_the_guest_by_charge_Å": {"+1": [["Te", 0.02, 2.37, 1.76], ["Te", 2.07, -1.17, 1.75], ["Te", 2.06, 1.19, -1.77], ["Te", -2.04, -1.17, 1.82], ["Te", -0.01, -2.41, -1.75], ["Te", -2.09, 1.2, -1.75], ["Ge", 2.04, -1.22, -3.28], ["Ge", -0.04, 2.39, -3.28], ["Ge", -2.13, -1.23, -3.3], ["Ge", 2.06, 3.6, 0.34], ["Ge", 4.15, -0.02, 0.34], ["Ge", -2.12, 3.58, 0.34], ["Ge", 2.05, -3.63, 0.35], ["Ge", -4.2, -0.01, 0.36], ["Ge", -2.11, -3.63, 0.35], ["Ge", 2.06, 1.19, 3.97]]}}}, "notes": {"on all the methods": ["Charges from +1 to −1 were calculated, in a supercell of 50 atoms whose images lie 10.8 Å apart. There, at one mean-value k-point, away from Γ, VASP relaxed 41 defect structures with PBEsol, and then, with r²SCAN+rVV10, the best at each charge that the defect held. A relaxation stops, often at its first step in the second functional, once it is predicted to gain under 4 meV more in the first or 8 meV in the second (16 after its first step), and that gain is counted. One that runs out of steps may have up to 50 meV left. The size correction (after Kumagai and Oba) uses a static permittivity of 39 to 106 by axis. Of the structures in PBEsol, 28 began from random distortions, at charges of +1, 0 and −1, and 21 of these came to no usable end. Where PBEsol left other forms near the best there, the lowest few were relaxed in r²SCAN+rVV10 too. That stage found no clearly lower state that is counted.", "Only the nearest neighbours are listed, so longer bonds may be left out.", "Every value leaves out spin–orbit coupling, which in r²SCAN+rVV10 narrows the host's gap by 0.10 eV (20%).", "The host was relaxed with its symmetry kept. On a coarser k-mesh that both codes took, VASP's gap with the supercell's PAW files differs from our DFT code's in HSE06 by −0.020 eV (−2.7%), and in DD-RSH-CAM by +0.030 eV (+5.5%).", "DD-RSH-CAM's share of exact exchange comes from the electronic permittivity in r²SCAN, and wasn't made self-consistent. Fitted to the screening in the random-phase approximation on r²SCAN's bands, its inverse range is 1.21 Å⁻¹.", "The search can still miss a lower structure. In 91 settled defects of a random sample, twelve further random starting structures at each charge that they held lowered the least energy at some Fermi level by over 0.1 eV in 11, in r²SCAN's first supercell. The median of those falls was 0.4 eV (17% of the gap), and the largest 1.9 eV. Counting unstable charges too, 27 of 424 states fell by over 0.1 eV. This record's values include no such further random structures.", "To scale any error here, 0.1 eV is 14% of this crystal's gap in HSE06. The tests and other runs of ours that the methods' notes cite mostly used earlier builds of the programs."], "on r²SCAN+rVV10": ["Aligned by the mean electrostatic potential, HSE06's valence-band top lies 0.11 eV below r²SCAN+rVV10's, and its conduction-band bottom 0.09 eV above r²SCAN+rVV10's, whose gap is 0.52 eV with the supercell's settings. Unless it is said below, a deep level stays put while those edges move, so its depth changes by that edge's shift.", "With r²SCAN+rVV10, VASP also relaxed the states that are stable or nearly so in a larger supercell, of 100 atoms whose images lie 14.0 Å apart, and corrected them likewise. That changed their energies by −0.13 eV at +1 and −0.11 eV at 0. In that cell they and the perfect crystal were last relaxed with four k-points in place of one, which by itself changed their energies by up to 0.07 eV, except that a state with a trapped or a widely spread carrier kept one, and takes that change from a state without it. One k-point had distorted the perfect crystal there, by 0.06 Å (root mean square), which the four undid. The first supercell keeps such a distortion, of 0.04 Å in r²SCAN+rVV10, so its structures are less sure. The results include those changes, while the structures are the first cell's. Any other charge takes the change of the nearest one that was repeated. Counting from the valence-band top, the first cell alone gave (+1/0) shallow, under 0.01 eV from the conduction-band bottom by a hydrogen-like model. A still larger cell might move the formation energy by up to as much again, either way.", "The level (+1/0) is shallow: no deeper state of its electron was found by a search that began in PBEsol, and a hydrogen-like model with a calculated band mass of 0.19 free-electron masses binds it by under 0.01 eV.", "At a charge of +1, it has 6 Te at 2.95 to 2.98 Å, where Ge had 6 Te at 2.81 to 3.23 Å, and lies 0.4 Å off the site.", "Where Sc has a partly filled d or f shell, its levels are less sure, since r²SCAN misplaces such a shell. At a charge of −1 the extra electrons spread widely from each of the search's usual starting structures that settled in PBEsol, whose conduction band lies too low. So four distorted starting structures were relaxed again at a k-point where that band lies 0.08 eV higher. None gave a settled structure with those electrons localised in the gap. A DX centre isn't ruled out.", "With the Fermi level at the valence-band top, the formation energy is 2.66 eV at a charge of −1. By these runs that charge is never stable, and in a larger cell the defect may not keep it.", "The chemical potentials rest on energies at 0 K in r²SCAN+rVV10, by our DFT code, of the elements, the host and any competing phases, each relaxed within its symmetry and searched for lower magnetic states in small cells. Those phases were picked from lists of known and predicted crystals by earlier calculations and learned potentials' estimates, so one may have been missed. Unmeasured cells that seem to be only the host with a little of the guest weren't counted.", "The potentials depend on a compound of which our lists have no measured structure. If it isn't really so stable, the defect would usually cost less."], "on HSE06": ["Our DFT code then relaxed the perfect cell and four of the defect's structures in HSE06, on the same lattice but without dispersion forces. The perfect cell's atoms moved by up to 0.01 Å, which gained 0.01 eV, and the defect's structures were given the same moves beforehand. The valence-band top and the gap of 0.72 eV are HSE06's by our DFT code for the crystal's own cell, whose atoms were relaxed likewise, but on a k-mesh and with its symmetry kept. That hardly changed the gap.", "At each structure's end our DFT code searched for a lower electronic state, with the net spin free. The atoms were held in that search, so it can miss a state that is lower only once they have moved. For the states that count it found none more than 0.03 eV lower.", "With r²SCAN+rVV10, VASP also relaxed the states that are stable or nearly so in a larger supercell, of 100 atoms whose images lie 14.0 Å apart, and corrected them likewise. That changed their energies by −0.13 eV at +1 and −0.11 eV at 0. In that cell they and the perfect crystal were last relaxed with four k-points in place of one, which by itself changed their energies by up to 0.07 eV, except that a state with a trapped or a widely spread carrier kept one, and takes that change from a state without it. One k-point had distorted the perfect crystal there, by 0.06 Å (root mean square), which the four undid. The first supercell keeps such a distortion, of 0.04 Å in r²SCAN+rVV10, so its structures are less sure. HSE06 wasn't run in that cell, and its energies at those charges are given the same changes. Any other charge takes the change of the nearest one that was repeated.", "As the Fermi level rises through the gap, the defect's charge goes from +1 to 0. (+1/0) is shallow: no deeper state of its electron was found, and a hydrogen-like model with a calculated band mass of 0.19 free-electron masses binds it by under 0.01 eV. No negative state was found to be stable in the gap (though the crossing (+1/−1) lies only 0.21 eV inside the conduction band).", "Counting from the valence-band top, the study from r²SCAN+rVV10's energies, in the same gap, has (+1/0) shallow, under 0.01 eV from the conduction-band bottom by a hydrogen-like model.", "At a charge of +1, it has 6 Te at 2.92 to 2.97 Å, where Ge had 6 Te at 2.81 to 3.24 Å, and lies 0.3 Å off the site.", "The defect's own relaxation in HSE06 gained 0.01 eV at +1, 0.03 eV at 0 and 0.02 eV at −1.", "Where Sc has a partly filled d or f shell, its levels are less sure, since its starting structures and spins come from semilocal functionals, and a hybrid too can misplace such a shell. At a charge of −1 the extra electrons spread widely from each of the search's usual starting structures that settled in PBEsol, whose conduction band lies too low. So four distorted starting structures were relaxed again at a k-point where that band lies 0.08 eV higher. None gave a settled structure with those electrons localised in the gap. A DX centre isn't ruled out.", "A shallow level's depth isn't the hybrid's own, since the model takes the mass and permittivity that the study in r²SCAN used."], "on DD-RSH-CAM": ["Our DFT code then relaxed the perfect cell and four of the defect's structures in DD-RSH-CAM, on the same lattice but without dispersion forces. The perfect cell's atoms moved by up to 0.01 Å, which gained 0.01 eV, and the defect's structures were given the same moves beforehand. The valence-band top and the gap of 0.54 eV are DD-RSH-CAM's by our DFT code for the crystal's own cell, whose atoms were relaxed likewise, but on a k-mesh and with its symmetry kept. That narrowed the gap by 0.01 eV. DD-RSH-CAM's share of exact exchange falls from 100% at short range to 3% at long range, which is the inverse of the crystal's electronic permittivity, and is half way between at 0.4 Å.", "At each structure's end our DFT code searched for a lower electronic state, with the net spin free. The atoms were held in that search, so it can miss a state that is lower only once they have moved. For the states that count it found none more than 0.03 eV lower.", "With r²SCAN+rVV10, VASP also relaxed the states that are stable or nearly so in a larger supercell, of 100 atoms whose images lie 14.0 Å apart, and corrected them likewise. That changed their energies by −0.13 eV at +1 and −0.11 eV at 0. In that cell they and the perfect crystal were last relaxed with four k-points in place of one, which by itself changed their energies by up to 0.07 eV, except that a state with a trapped or a widely spread carrier kept one, and takes that change from a state without it. One k-point had distorted the perfect crystal there, by 0.06 Å (root mean square), which the four undid. The first supercell keeps such a distortion, of 0.04 Å in r²SCAN+rVV10, so its structures are less sure. DD-RSH-CAM wasn't run in that cell, and its energies at those charges are given the same changes. Any other charge takes the change of the nearest one that was repeated.", "As the Fermi level rises through the gap, the defect's charge goes from +1 to 0. (+1/0) is shallow: no deeper state of its electron was found, and a hydrogen-like model with a calculated band mass of 0.19 free-electron masses binds it by under 0.01 eV. No negative state was found to be stable in the gap (though the crossing (+1/−1) lies only 0.20 eV inside the conduction band).", "Counting from the valence-band top, the study from r²SCAN+rVV10's energies, in HSE06's gap of 0.7 eV, has (+1/0) shallow, under 0.01 eV from the conduction-band bottom by a hydrogen-like model.", "At a charge of +1, it has 6 Te at 2.92 to 2.97 Å, where Ge had 6 Te at 2.82 to 3.22 Å, and lies 0.3 Å off the site.", "The defect's own relaxation in DD-RSH-CAM gained 0.01 eV at +1, 0.01 eV at 0 and 0.01 eV at −1.", "Where Sc has a partly filled d or f shell, its levels are less sure, since its starting structures and spins come from semilocal functionals, and a hybrid too can misplace such a shell. At a charge of −1 the extra electrons spread widely from each of the search's usual starting structures that settled in PBEsol, whose conduction band lies too low. So four distorted starting structures were relaxed again at a k-point where that band lies 0.08 eV higher. None gave a settled structure with those electrons localised in the gap. A DX centre isn't ruled out.", "These further numbers aren't settled. Another state at a charge of 0 isn't counted, since some of the charge is in a band. If it is counted, then by DD-RSH-CAM's own states, at +1, 0 and −1, (+1/0) lies 0.21 eV inside the conduction band. The energy of so spread an electron depends on the cell. At its one k-point, the perfect crystal's lowest empty level lies 0.37 eV above the conduction-band bottom, and the electron gains up to 0.05 eV by exchange with itself.", "A shallow level's depth isn't the hybrid's own, since the model takes the mass and permittivity that the study in r²SCAN used."]}, "run_times": ["HSE06 single point, with a search for lower states, in our DFT code (50 atoms): 167 s on 8 vCPUs (AMD EPYC).", "HSE06 relaxation, with a search for lower states, in our DFT code (50 atoms): 144 s on 8 vCPUs (AMD EPYC).", "HSE06 band edges of the host in our DFT code (2 atoms): 6 s on 16 vCPUs (AMD EPYC).", "HSE06 relaxation of the host's own cell in our DFT code (2 atoms): 12 s on 8 vCPUs (AMD EPYC).", "HSE06 band edges of the host in our DFT code (2 atoms): 37 s on 8 vCPUs (Intel Xeon).", "HSE06 relaxation, with a search for lower states, in our DFT code, 4 runs (50 atoms): 12 to 23 s each on one H200.", "DD-RSH-CAM single point, with a search for lower states, in our DFT code (50 atoms): 220 s on 8 vCPUs (AMD EPYC).", "DD-RSH-CAM relaxation, with a search for lower states, in our DFT code (50 atoms): 124 s on 8 vCPUs (AMD EPYC).", "DD-RSH-CAM band edges of the host in our DFT code (2 atoms): 9 s on 16 vCPUs (AMD EPYC).", "DD-RSH-CAM relaxation of the host's own cell in our DFT code (2 atoms): 9 s on 8 vCPUs (AMD EPYC).", "DD-RSH-CAM band edges of the host in our DFT code (2 atoms): 42 s on 8 vCPUs (Intel Xeon).", "DD-RSH-CAM relaxation, with a search for lower states, in our DFT code, 4 runs (50 atoms): 20 to 35 s each on one H200.", "HSE06 single point of a reference in our DFT code, 2 runs (2 atoms): 16 to 18 s each on 8 vCPUs (AMD EPYC).", "r²SCAN+rVV10 single point, with a search for lower states, in our DFT code, 2 runs (50 atoms): 52 to 101 s each on 8 vCPUs (AMD EPYC, Intel Xeon).", "r²SCAN+rVV10 single point of a reference in our DFT code, 2 runs (2 atoms): 5 to 16 s each on 8 vCPUs (Intel Xeon)."]}